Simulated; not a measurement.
{"formula": "Y6RhO12", "space_group": "R-3", "property": "Bader charges", "method": {"name": "r²SCAN, with Bader's analysis of the density", "program": "our DFT code", "known_error": "In our tests on over 100 crystals, our DFT code's and VASP's mean charges of an element differed by 0.01 e in the median, and by about 0.3 e at most, in perchlorates, where our DFT code's match a calculation with all the electrons."}, "notes": ["Sites are numbered by element in the order of the structure's list, and are given only where an element's atoms differ by 0.05 e or more.", "A Bader charge is not an oxidation state: in a salt it's usually smaller, and in an alloy it also counts how the atoms share the space.", "Our own script averages the atoms' charges, and gives any maximum of the density on a bond between two like atoms of a non-metal or metalloid to those atoms.", "The remaining notes are on the crystal's structure and ground state.", "r²SCAN can choose the wrong magnetic order, or give one to a crystal that really has none."], "caution": "The crystal's structure or ground state is in some doubt; see the notes after the results.", "structure": {"cell": {"a": 9.731, "c": 9.332}, "sites": [["Y", "18f", 0.0438, 0.2559, 0.6445], ["Rh", "3a", 0, 0, 0], ["O", "18f", 0.0331, 0.2243, 0.4013], ["O", "18f", 0.0426, 0.1868, 0.8892]], "relaxed_in": "r²SCAN", "starting_structure": "a calculated one from the Alexandria database"}, "values": {"mean_charges_e": {"Y": 2.23, "Rh": 2.02, "O": -1.28}, "charges_of_unlike_sites_e": {"O1": -1.43, "O2": -1.14}, "mean_basin_volumes_Å3": {"Y": 12.4, "Rh": 10.0, "O": 14.2}}, "ground_state": {"method": "r²SCAN", "program": "our DFT code", "energy_above_hull_meV_per_atom": 30, "magnetic_order": "antiferromagnetic"}, "notes_on_the_results": {"notes": ["The remaining notes are on the crystal's structure and ground state.", "Without a U, the gap in r²SCAN of a compound with moments on an open d shell can be several times too narrow.", "The ground state leaves out spin–orbit coupling, which is strong on Rh, and can change or remove the moments, and with them the order and any gap."]}, "run_times": {"this_property": ["Our DFT code, r²SCAN single point with Bader charges (38 atoms, 80 k-points, spin-polarised): 85 s on 16 vCPUs (AMD EPYC)."]}}